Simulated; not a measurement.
{"formula": "AgPtIrO6", "space_group": "P-31c", "property": "relaxed structure and formation energy", "method": {"name": "r²SCAN", "program": "Our DFT code, and our DFT code for spin–orbit coupling, in r²SCAN's locally collinear form", "known_error": "On oxides and halides in our tests, it missed measured formation enthalpies by 0.07 eV per atom and volumes by 1% on average. Its competing phases and elements may have used any of our builds. Put on one zero, their energies agreed within 0.13 meV per atom in nine of ten, but about one magnetic run in fifty ended in another state."}, "notes": ["A learned potential took the relaxation's first steps, and DFT finished it. No distortion of lower symmetry was looked for, except any that an order of spins or orbitals brings, so the crystal may be unstable against one.", "The values with spin–orbit coupling rest on a further run, with no atom moved and the spins started along c. All the others leave it out. In our tests on six compounds, our DFT code and VASP differed by 0.01 eV per atom on average in the coupling's effect on the formation energy.", "The hull is built from a list of measured and predicted phases of these elements, in the same method. Most of those were relaxed by a learned potential and then loosely by DFT, which in a few left the potential's cell as it was.", "In our tests the cohesive energies of 22 transition metals missed by 0.4 eV per atom on average, and a compound carries its elements' errors in proportion.", "The states at the Fermi level are averaged over about 0.1 eV.", "The formation energy is relative to fcc Ag, fcc Pt, fcc Ir and O₂ molecules.", "Our list of phases has no other structure of this formula, so none was compared.", "Without a U, r²SCAN can turn an insulating oxide or halide with moments into a metal.", "The magnetic orders were compared without spin–orbit coupling, which is strong on Ir, and can change which is lowest.", "r²SCAN can give a metal moments that are too large, or that the real one lacks, and can choose the wrong order."], "caution": "Some of these results are doubtful; see the notes after them.", "values": {"formation_energy_eV_per_atom": -0.515, "energy_above_hull_meV_per_atom": 62, "cohesive_energy_eV_per_atom": 4.15, "band_gap_eV": 0.0, "states_at_fermi_level_per_eV_per_atom": 0.34, "unenhanced_sommerfeld_coefficient_mJ_per_K2_per_mol_of_atoms": 0.79, "density_g_per_cm3": 9.03, "volume_Å3_per_atom": 12.08, "magnetic_order": "antiferromagnetic", "kind_of_order_is_decided_in_this_method": false, "net_moment_μB_per_formula_unit": 0.0, "formation_energy_with_spin_orbit_eV_per_atom": -0.539, "band_gap_with_spin_orbit_eV": 0.0, "states_at_fermi_level_with_spin_orbit_per_eV_per_atom": 0.39, "dimensions_of_bonding": 3, "is_polar": false, "nearest_neighbours_Å": {"Ir–O": 1.93, "Pt–O": 1.99, "Ag–O": 2.3}, "neighbours": {"Ag": "6 O at 2.30 Å [AgO₆ octahedron, angles 87 to 93°]", "Pt": "6 O at 1.99 Å [PtO₆ octahedron, angles 78 to 95°]", "Ir": "6 O at 1.93 Å [IrO₆ octahedron, angles 81 to 93°]", "O": "1 Ir at 1.93 Å, 1 Pt at 1.99 Å (Ir–O–Pt 100°) and 1 Ag at 2.30 Å"}, "shortest_distances_of_other_pairs_Å": {"Pt–Ir": 3.01, "Ag–Pt": 3.79, "Ag–Ir": 3.79}, "lowest_mixture_of_other_formulas": [{"formula": "AgPtO3", "space_group": "Cmmm", "share_of_atoms": 0.556, "formation_energy_eV_per_atom": -0.463, "structure_is_from": "our own calculations"}, {"formula": "IrO2", "space_group": "P4_2/mnm", "share_of_atoms": 0.333, "formation_energy_eV_per_atom": -0.949, "structure_is_from": "the Materials Project"}, {"formula": "O2", "space_group": "C2/m", "share_of_atoms": 0.111, "formation_energy_eV_per_atom": -0.028, "structure_is_from": "the Materials Project"}], "energy_above_that_mixture_meV_per_atom": 62}, "structure": {"cell": {"a": 5.219, "c": 9.214}, "sites": [["Ag", "2b", 0, 0, 0], ["Pt", "2c", "1/3", "2/3", 0.25], ["Ir", "2d", "2/3", "1/3", 0.25], ["O", "12i", 0.0076, 0.3733, 0.6358]], "relaxed_in": "r²SCAN", "before_relaxation": {"source": "a calculated one from the Alexandria database", "space_group": "P-31c", "cell": {"a": 5.296, "c": 9.444}, "sites": [["Ag", "2b", 0, 0, 0], ["Pt", "2c", "1/3", "2/3", 0.25], ["Ir", "2d", "2/3", "1/3", 0.25], ["O", "12i", 0.0081, 0.3762, 0.6369]]}}, "notes_on_the_results": {"notes": ["Through its 6 O, Ag shares corners with 6 Pt and 6 Ir. Through its 6 O, Pt shares edges with 3 Ir, and corners with 6 Ag. Through its 6 O, Ir shares edges with 3 Pt, and corners with 6 Ag.", "The magnetic order is undecided, since the lowest states are too close to rank with confidence.", "In its magnetic order, a distortion strains the crystal by up to 1.4% and shifts atoms by up to 0.03 Å, which is averaged out in the structure that is given.", "The spins' common axis was held where it started, and another may be lower in energy.", "With spin–orbit coupling, Ir's spin density can point many ways within each atom, and r²SCAN has no unique form for that. The run with it takes the locally collinear form, which follows the spin's direction at each point. The gap and Ir's spin can depend strongly on that choice, and on the code. The projected form, which is our DFT code's default and takes only the spin along one axis, tends to give narrower gaps, and the multicollinear form wider ones. None is known to be the most accurate. We haven't tested this form's energies or densities of states against another code."]}, "run_times": {"relaxation_and_ground_state": ["The learned potential PET-MAD, first guess at the structure, which DFT may not use (18 atoms): 12 s on 4 vCPUs (AMD EPYC).", "Our DFT code, r²SCAN single point, 3 runs (18 atoms): from 11 s (48 k-points, spin-polarised) to 24 s (144 k-points, spin-polarised, light settings) on 4 vCPUs (AMD EPYC), summing to 51 s.", "Our DFT code, r²SCAN single point, 19 runs (spin-polarised): from 8 s (18 atoms, 196 k-points, light settings) to 1.9 min (36 atoms, 300 k-points) on 16 vCPUs (AMD EPYC), summing to 7.4 min.", "Our DFT code, r²SCAN relaxation, 4 runs (spin-polarised): from 23 s (18 atoms, 245 k-points, 7 steps) to 80 s (36 atoms, 90 k-points, 6 steps) on 16 vCPUs (AMD EPYC), summing to 3.0 min.", "Our DFT code, r²SCAN single point with band energies (36 atoms, 300 k-points, bands at 174 k-points, spin-polarised): 3.3 min on 16 vCPUs (AMD EPYC).", "Our DFT code, r²SCAN single point (36 atoms, 54 k-points, with the density of states on a finer mesh, spin-polarised): 2.5 min on 16 vCPUs (Intel Xeon).", "Our DFT code, r²SCAN+SOC single point (36 atoms, 54 k-points, with the density of states on a finer mesh): 27 min on 16 vCPUs (Intel Xeon).", "Together these used 12 vCPU-hours."]}}